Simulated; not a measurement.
{"formula": "MnTi2SbO8", "space_group": "Cmmm", "property": "magnetic ground state among collinear orders", "method": {"name": "r²SCAN+U (U = 1.7 eV on Mn and 1.4 eV on Ti)", "program": "dft", "known_error": "On oxides and halides with a U in our tests, it told rightly whether a magnet has a net moment or is an antiferromagnet in 158 of 184, missed measured ordered moments by 0.3 μB on average, and gave an order to 10 of 11 that really have none. Its competing phases and elements may have used any of our builds. Put on one zero, their energies agreed within 0.13 meV per atom in nine of ten, but about one magnetic run in fifty ended in another state."}, "notes": ["The moments are spins alone, and a site's is that within a sphere whose radius is about 0.4 of its atom's shortest bond.", "The values with spin–orbit coupling rest on a further run, with no atom moved and the spins started along c. All the others leave it out.", "In our tests on oxides, the gap in r²SCAN with a U missed measured ones by 0.5 eV on average, and was about as often too wide as too narrow."], "caution": "Some of these results are doubtful; see the notes after them.", "structure": {"cell": {"a": 6.547, "b": 6.652, "c": 5.97}, "sites": [["Mn", "2a", 0, 0, 0], ["Ti", "4l", 0, 0.5, 0.2388], ["Sb", "2d", 0, 0, 0.5], ["O", "4i", 0, 0.3161, 0], ["O", "4j", 0, 0.3038, 0.5], ["O", "8o", 0.1946, 0, 0.2475]], "relaxed_in": "r²SCAN+U (U = 1.7 eV on Mn and 1.4 eV on Ti)", "starting_structure": "a calculated one from the Alexandria database"}, "values": {"magnetic_order": "antiferromagnetic", "kind_of_order_is_decided_in_this_method": true, "net_moment_μB_per_formula_unit": 0.0, "site_moments_μB": {"Mn": [3.36, -3.36]}, "with_spin_orbit": {"sizes_of_spin_moments_μB": {"Mn": 3.36}}, "without_it_on_the_same_k_points": {"sizes_of_spin_moments_μB": {"Mn": 3.36}}, "list_of_orders": [{"order": "the ground state's order (spins opposed in half of the Mn–Mn pairs at 4.67 Å and all at 5.97 Å)", "energy_meV_per_magnetic_atom": -11.1}, {"order": "spins opposed in half of the Mn–Mn pairs at 4.67 Å and none at 5.97 Å", "energy_meV_per_magnetic_atom": -10.3}, {"order": "spins opposed in none of the Mn–Mn pairs at 4.67 Å and all at 5.97 Å", "energy_meV_per_magnetic_atom": -2.0}, {"order": "spins opposed in all of the Mn–Mn pairs at 4.67 Å and all at 5.97 Å", "energy_meV_per_magnetic_atom": -1.9}, {"order": "parallel spins", "energy_meV_per_magnetic_atom": 0}]}, "ground_state": {"method": "r²SCAN+U", "program": "dft", "energy_above_hull_meV_per_atom": 7}, "notes_on_the_results": {"notes": ["By their coarse meshes of k-points, the list's energies can be several meV off.", "Spins are opposed in half of the Mn–Mn pairs at 4.67 Å and in all at 5.97 Å. The spins form alternating (111) layers, 3.7 Å apart.", "This is the lowest state found from six collinear starts. The list's distances and energies, per Mn, are from rougher runs with fewer k-points, on the structure relaxed from parallel spins. With the full k-points, and relaxed only where that promised a gain, this state lies 11.1 meV per Mn below parallel spins. Relaxing this order promised next to no gain, so its structure is the one to which the parallel start relaxed. The list leaves out further states, from −0.3 up.", "The electrons with a U may settle in several states, and this is the lowest that a search found in this cell."]}}